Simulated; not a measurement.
{"formula": "Sc3AlSe6", "space_group": "Cmc2_1", "property": "Bader charges", "method": {"name": "r²SCAN, with Bader's analysis of the density", "program": "our DFT code", "known_error": "In our tests on over 100 crystals, our DFT code's and VASP's mean charges of an element differed by 0.01 e in the median, and by about 0.3 e at most, in perchlorates, where our DFT code's match a calculation with all the electrons."}, "notes": ["Sites are numbered by element in the order of the structure's list, and are given only where an element's atoms differ by 0.05 e or more.", "A Bader charge is not an oxidation state: in a salt it's usually smaller, and in an alloy it also counts how the atoms share the space.", "Our own script averages the atoms' charges, and gives any maximum of the density on a bond between two like atoms of a non-metal or metalloid to those atoms.", "The remaining notes are on the crystal's structure and ground state.", "The gap in r²SCAN is typically 20 to 30% too narrow, by our tests."], "values": {"mean_charges_e": {"Sc": 1.81, "Al": 2.23, "Se": -1.27}, "charges_of_unlike_sites_e": {"Se1": -1.32, "Se2": -1.36, "Se3": -1.17, "Se4": -1.31}, "mean_basin_volumes_Å3": {"Sc": 11.3, "Al": 6.3, "Se": 31.7}}, "structure": {"cell": {"a": 10.691, "b": 13.354, "c": 6.459}, "sites": [["Sc", "4a", 0, 0.0942, 0], ["Sc", "8b", 0.1837, 0.403, 0.1033], ["Al", "4a", 0, 0.2943, 0.6365], ["Se", "4a", 0, 0.2832, 0.2701], ["Se", "4a", 0, 0.4588, 0.7879], ["Se", "8b", 0.1639, 0.0361, 0.2998], ["Se", "8b", 0.1698, 0.225, 0.8243]], "relaxed_in": "r²SCAN", "starting_structure": "a calculated one from the Alexandria database"}, "ground_state": {"method": "r²SCAN", "program": "our DFT code", "energy_above_hull_meV_per_atom": 105, "magnetic_order": "none"}, "run_times": {"this_property": ["Our DFT code, r²SCAN single point with Bader charges (20 atoms, 90 k-points): 95 s on 4 vCPUs (Intel Xeon)."]}}